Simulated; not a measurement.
{"formula": "Ag2MgSiTe4", "space_group": "I-42m", "property": "barrier to an ion's migration", "of": {"ion": "Ag", "charge": 1, "mechanism": "vacancy", "path": "the easiest that leads in all three directions"}, "method": {"name": "r²SCAN+rVV10 in a supercell, on paths from nudged elastic bands in the learned potential PET-MAD", "program": "The DFT code, with UPET 0.3.1 and ASE 3.30 for the paths", "known_error": "For vacancies of singly charged cations in eleven crystals in our tests, plain r²SCAN missed measured barriers by 0.1 eV on average, and at worst by 0.3 eV."}, "notes": ["The barrier is the least energy, above the lowest form of one isolated vacancy, at which the hops that were found join into one network in three directions. The energy to make the vacancy, its binding to other defects, and zero-point motion are left out.", "The supercell has 64 atoms and repeats every 12.5 Å, with the crystal's lattice held. The vacancy is made by removing Ag⁺, against a uniform background charge, so no polaron goes with it.", "The potential's own figures, the neighbours at the saddle and the size corrections come from structures that the learned potential PET-MAD relaxed and DFT didn't. The potential was trained on r²SCAN, and has no notion of charge.", "Each energy has its own size correction, for the strain between the defect and its periodic copies, which the potential finds in a cell of 320 atoms.", "The limiting hop is that of DFT's path, and needn't be the one that sets the potential's own barrier.", "The search follows a limited number of forms and hops, and can miss a lower path.", "Fixed settings of the search for hops, unless a run says otherwise: BFGS relaxes the defect's forms to 0.015 eV/Å or for 150 steps, whichever comes first. Each hop is first relaxed halfway along, in up to 5 of the roomiest ways past the atoms in between. Only hops that may bear on a barrier, and a few more, get a band, by one of those ways. Another way gets one only if its middle lies below that band's top, so a lower way can be missed. A band starts with 5 to 9 images between its ends, and has springs of 1 eV/Å² and the improved tangent. FIRE moves it to 0.3 eV/Å or for 25 steps, and then, with its top image climbing and looser limits for the others, to 0.04 eV/Å or for 80 steps. A band that passes a resting place is split there. A top image that hasn't settled is then moved on its own, by BFGS. A hop is given up if its ends relax to other places, if over 0.12 eV/Å is left on its top image, or if an atom jumps over 2.2 Å between images. In a larger cell BFGS relaxes each form and saddle to 0.01 eV/Å or for 110 steps, with a saddle kept from moving along its unstable mode, or along its band if none is found. It counts as lost there if its fastest atom's distance to one of its 4 nearest neighbours changes by over 0.3 Å. Any band still running 120 minutes into the search is stopped, and so is any relaxation at 180 minutes.", "Fixed settings of the denser bands in PET-MAD: up to 12 hops that still have no saddle, and may decide the easiest path or the barrier that was asked for, get such bands from two starts, and keep the lower. Those have 7 to 35 images between their ends, whatever number the run has set, and springs of 5 eV/Å². FIRE moves them whole for up to 250 steps, and only then do their top images climb, by BFGS. They are given up 220 minutes into the search, and in this potential the search's other two limits on time are 180 minutes longer than usual.", "Fixed settings of DFT's correction of a hop: it takes up to 10 quasi-Newton steps, which start from the potential's force constants and move no atom over 0.2 Å. They end once the next is predicted to change the energy by under 0.02 eV, or 0.06 after the last that is allowed, and that change is added. A saddle whose first forces reach 0.15 eV/Å (rms) is also tested by a step off it, if any step is left.", "The values leave out spin–orbit coupling.", "The remaining notes are on the crystal's structure and ground state.", "r²SCAN+rVV10 puts Cu's and Ag's filled d levels too high, so such a compound's gap is typically 0.6 to 1.1 eV too narrow, and can close.", "With spin–orbit coupling a gap in r²SCAN+rVV10 is usually too narrow, so it needn't be nearer the real one than the gap without."], "caution": "Some of these results are doubtful; see the notes after them.", "values": {"barrier_in_all_three_directions_eV": 0.7, "hops_calculated_in_DFT": [{"between": "two Ag sites", "length_Å": 4.43, "direction": "along ⟨110⟩", "saddle_above_the_lowest_form_eV": 0.63}, {"between": "two Ag sites", "length_Å": 8.87, "direction": "along ⟨201⟩", "saddle_above_the_lowest_form_eV": 0.7}, {"between": "two Ag sites", "length_Å": 6.27, "direction": "along c", "saddle_above_the_lowest_form_eV": 0.72}], "neighbours_of_the_moving_ion": {"at_the_limiting_saddle": "3 Te at 2.75 to 2.83 Å, 1 Mg at 2.78 Å and 1 Ag at 2.73 Å", "nearest_other_atom_there": "Si at 2.88 Å", "nearest_Te_there_had_they_not_moved": "2.62 to 2.71 Å", "nearest_Te_when_it_is_on_its_lattice_site": "4 at 2.76 Å"}, "size_correction_in_the_barrier_eV": -0.13, "by_the_learned_potential_alone": {"barrier_in_all_three_directions_eV": 0.8, "energies_along_the_limiting_hop_without_size_correction_eV": [0.0, 0.39, 0.72, 0.98, 0.95, 0.81, 0.95, 0.99, 0.72, 0.38, 0.0], "limiting_hop_bows_by_Å": 3.0}}, "structure": {"cell": {"a": 6.27, "c": 12.535}, "sites": [["Ag", "4d", 0, 0.5, 0.25], ["Mg", "2a", 0, 0, 0], ["Si", "2b", 0, 0, 0.5], ["Te", "8i", 0.2297, 0.2297, 0.3799]], "relaxed_in": "r²SCAN+rVV10", "starting_structure": "a calculated one, made by putting other elements into a structure from the Materials Project or the Crystallography Open Database and relaxing it with the learned potential PET-OMat"}, "ground_state": {"method": "r²SCAN+rVV10", "program": "dft", "energy_above_hull_meV_per_atom": 30, "magnetic_order": "none"}, "notes_on_the_results": {"notes": ["For the vacancy and the saddle, DFT's energy is that of a structure which the potential relaxed and DFT didn't, since DFT's forces on it were already small. As the potential relaxes it, the path of the 0.70 eV hop bows 3.0 Å, so there may be other ways between its ends, which weren't followed.", "In the potential, and before any correction for the cell's size, the limiting hop has a resting place on the way, 0.18 eV below the saddle.", "On the potential's vacancy and saddle, r²SCAN+rVV10 found forces of 0.05 eV/Å (rms), for which the change from relaxing, under 0.02 eV, was only estimated.", "Of 6 candidate hops, the potential has a finished band for each. With no correction for the cell's size, it has the limiting hop's top at 0.99 eV. The lowest hops that this calculation left to the potential are one of 7.68 Å along ⟨111⟩, with its top at 1.09 eV by a path that bows 3.0 Å; one of 6.27 Å along a, at 1.09 eV; one of 8.87 Å along ⟨201⟩, at 1.18 eV by a path that bows 2.7 Å.", "The easiest path, which crosses the crystal in the ab plane, takes 0.63 eV, by a calculation that rests partly on structures which only the potential relaxed.", "In the supercell the potential has 0.71 eV for the saddle that limits its own easiest path, and on the same structures, with no atom moved, a second potential, PET-OMat, has 0.62 eV."]}, "run_times": {"this_property": ["The learned potential PET-MAD, relaxations and nudged elastic bands for a vacancy's hops, then single points of the smaller cell in PET-OMat (63 atoms, at least 6 paths, minima and saddles relaxed again with 319 atoms): 19 min on 16 vCPUs (Intel Xeon).", "The learned potential PET-MAD, finite-difference Hessian to precondition DFT's steps, 4 runs (63 atoms): 31 to 33 s each on 4 vCPUs (Intel Xeon), summing to 2.1 min.", "r²SCAN+rVV10 single point, 6 runs (63 atoms, 4 k-points, charged cell): 19 to 26 s each on 16 vCPUs (AMD EPYC), summing to 2.4 min.", "Together these used 6.0 vCPU-hours."]}}